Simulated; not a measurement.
{"series": "added HX (2.9 per nm², or 2 for each (1×1) cell of the unreconstructed face), on a rearranged form of hydroxylated β-Ga₂O₃(010), with terminal OH and bridging OH", "what_changes": "the halogen X", "about": "These values are gathered from the members' own records, and the series may have further members that aren't given here. A pair of members is compared in the methods that have both. The methods disagree on it if two put it in opposite orders, each by more than any stated margin, and it's otherwise too close to tell if one is within that margin. Signs are counted likewise. A percentage is null where the mean size is within the margin. Agreement between methods doesn't show that they're right.", "quantities": [{"quantity": "the mean energy of HX(g) → HX(surface, split or whole), in eV", "methods_and_checks": ["r²SCAN+rVV10, on the lowest structures that a search on learned potentials and DFT's relaxations found. A mean or a change counts from the starting surface. RPBE, rev-vdW-DF2 and HSE06 are single points on the r²SCAN+rVV10 structures and lattice, and of those only rev-vdW-DF2 has dispersion. The cell keeps the untreated lattice, so a modified layer can be strained. Energies have no zero-point, thermal or spin–orbit terms, and none is a barrier. These values haven't been checked against measurements. The starting surface is a rearranged form, which a search with nothing added found below the surface as it was first made."], "members": [{"member": "F", "note": "Back bonds broken in the cell: 15 (5 of them to the starting surface's bridging OH, NHₓ or F). Added atoms that lie beneath a neighbour, other than H on N, O or a halogen: 0. Atoms other than H, N, O, S and halogens that lie over 1.2 Å from the starting places that they best match: 7 Ga (up to 1.9 Å). Still whole: 0 of the 4 HF. New bonds among the surface's own atoms: 7 Ga–O. These changes count from the rearranged start. Of the back bonds of the surface as it was first made it breaks fewer (none), so some may only undo that rearrangement. New bonds to the starting surface's terminal groups aren't counted, though those can take part. Formed, and still on the surface: 1 H₂O (1 bonded to an atom of the surface).", "r²SCAN+rVV10": -1.2, "RPBE": -0.73, "rev-vdW-DF2": -1.06, "HSE06": -0.93}, {"member": "Cl", "note": "Back bonds broken in the cell: 16 (6 of them to the starting surface's bridging OH, NHₓ or F). Added atoms that lie beneath a neighbour, other than H on N, O or a halogen: 0. Atoms other than H, N, O, S and halogens that lie over 1.2 Å from the starting places that they best match: 7 Ga (up to 1.9 Å). Still whole: 0 of the 4 HCl. New bonds among the surface's own atoms: 7 Ga–O. These changes count from the rearranged start. Of the back bonds of the surface as it was first made it breaks fewer (none), so some may only undo that rearrangement. New bonds to the starting surface's terminal groups aren't counted, though those can take part. Formed, and still on the surface: 1 H₂O.", "r²SCAN+rVV10": -1.25, "RPBE": -0.7, "rev-vdW-DF2": -1.15, "HSE06": -1.0}], "agreement": {"margin": 0.03, "all methods": {"on_each_member's_sign": {"agree": 2, "disagree": 0}, "on_each_pair's_order": {"agree": 0, "disagree": 0, "too_close_to_tell": 1}}, "RPBE against r²SCAN+rVV10": {"on_each_member's_sign": {"agree": 2, "disagree": 0}, "on_each_pair's_order": {"agree": 0, "disagree": 0, "too_close_to_tell": 1}, "mean_difference": 0.51, "mean_absolute_difference_as_percent_of_the_mean_size": 41.6, "mean_absolute_difference_in_changes_between_members_as_percent_of_their_mean_size": 160.0}, "rev-vdW-DF2 against r²SCAN+rVV10": {"on_each_member's_sign": {"agree": 2, "disagree": 0}, "on_each_pair's_order": {"agree": 1, "disagree": 0}, "mean_difference": 0.12, "mean_absolute_difference_as_percent_of_the_mean_size": 9.8, "mean_absolute_difference_in_changes_between_members_as_percent_of_their_mean_size": 80.0}, "HSE06 against r²SCAN+rVV10": {"on_each_member's_sign": {"agree": 2, "disagree": 0}, "on_each_pair's_order": {"agree": 1, "disagree": 0}, "mean_difference": 0.26, "mean_absolute_difference_as_percent_of_the_mean_size": 21.2, "mean_absolute_difference_in_changes_between_members_as_percent_of_their_mean_size": 40.0}}}, {"quantity": "the rise of the vacuum level over the slab's inside, in eV", "methods_and_checks": ["r²SCAN+rVV10, on the lowest structures that a search on learned potentials and DFT's relaxations found. A mean or a change counts from the starting surface. RPBE, rev-vdW-DF2 and HSE06 are single points on the r²SCAN+rVV10 structures and lattice, and of those only rev-vdW-DF2 has dispersion. The cell keeps the untreated lattice, so a modified layer can be strained. Energies have no zero-point, thermal or spin–orbit terms, and none is a barrier. These values haven't been checked against measurements. The starting surface is a rearranged form, which a search with nothing added found below the surface as it was first made. A rebuilt layer's shift of levels depends on the structure that its search ended in, which all the methods share. In 76 such layers a second search moved it by a mean 22% (0.24 eV) in r²SCAN+rVV10, and by up to 2 eV, with a change of sign. It moved 78 plain overlayers' shifts by a mean 4%, and seven of those by 0.05 to 0.5 eV."], "members": [{"member": "F", "r²SCAN+rVV10": 0.68, "RPBE": 0.67, "rev-vdW-DF2": 0.64, "HSE06": 0.72}, {"member": "Cl", "r²SCAN+rVV10": 1.06, "RPBE": 1.06, "rev-vdW-DF2": 1.0, "HSE06": 1.1}], "agreement": {"margin": 0.03, "all methods": {"on_each_member's_sign": {"agree": 2, "disagree": 0}, "on_each_pair's_order": {"agree": 1, "disagree": 0}}, "RPBE against r²SCAN+rVV10": {"on_each_member's_sign": {"agree": 2, "disagree": 0}, "on_each_pair's_order": {"agree": 1, "disagree": 0}, "mean_difference": -0.005, "mean_absolute_difference_as_percent_of_the_mean_size": 0.6, "mean_absolute_difference_in_changes_between_members_as_percent_of_their_mean_size": 2.6}, "rev-vdW-DF2 against r²SCAN+rVV10": {"on_each_member's_sign": {"agree": 2, "disagree": 0}, "on_each_pair's_order": {"agree": 1, "disagree": 0}, "mean_difference": -0.05, "mean_absolute_difference_as_percent_of_the_mean_size": 5.7, "mean_absolute_difference_in_changes_between_members_as_percent_of_their_mean_size": 5.3}, "HSE06 against r²SCAN+rVV10": {"on_each_member's_sign": {"agree": 2, "disagree": 0}, "on_each_pair's_order": {"agree": 1, "disagree": 0}, "mean_difference": 0.04, "mean_absolute_difference_as_percent_of_the_mean_size": 4.6, "mean_absolute_difference_in_changes_between_members_as_percent_of_their_mean_size": 0.0}}}, {"quantity": "the energy to take off GaX₃(g), in eV", "methods_and_checks": ["r²SCAN+rVV10. Each value is one local removal from the lowest structure that a search found, with ligands from within 5 Å. What stays behind was only relaxed, so a value is an upper bound, and can jump by several eV between members with the atom that was within reach and how well its hole heals. All the methods share those structures, so their agreement doesn't make such a jump a trend in etching. None has been checked against a measurement. RPBE, rev-vdW-DF2 and HSE06 are single points on the r²SCAN+rVV10 structures and lattice, and of those only rev-vdW-DF2 has dispersion. The cell keeps the untreated lattice, so a modified layer can be strained. Energies have no zero-point, thermal or spin–orbit terms, and none is a barrier."], "members": [{"member": "F", "note": "Bonds cut: 5 Ga–O and 2 Ga–F. It had 1 of its 3 ligands, and took 2 from other atoms.", "r²SCAN+rVV10": 5.68, "RPBE": 3.11, "rev-vdW-DF2": 4.66, "HSE06": 4.6}, {"member": "Cl", "note": "Bonds cut: 4 Ga–O and 2 Ga–Cl. It had 1 of its 3 ligands, and took 2 from other atoms.", "r²SCAN+rVV10": 4.94, "RPBE": 2.02, "rev-vdW-DF2": 4.06, "HSE06": 3.74}], "agreement": {"margin": 0.03, "all methods": {"on_each_member's_sign": {"agree": 2, "disagree": 0}, "on_each_pair's_order": {"agree": 1, "disagree": 0}}, "RPBE against r²SCAN+rVV10": {"on_each_member's_sign": {"agree": 2, "disagree": 0}, "on_each_pair's_order": {"agree": 1, "disagree": 0}, "mean_difference": -2.75, "mean_absolute_difference_as_percent_of_the_mean_size": 51.7, "mean_absolute_difference_in_changes_between_members_as_percent_of_their_mean_size": 47.3}, "rev-vdW-DF2 against r²SCAN+rVV10": {"on_each_member's_sign": {"agree": 2, "disagree": 0}, "on_each_pair's_order": {"agree": 1, "disagree": 0}, "mean_difference": -0.95, "mean_absolute_difference_as_percent_of_the_mean_size": 17.9, "mean_absolute_difference_in_changes_between_members_as_percent_of_their_mean_size": 18.9}, "HSE06 against r²SCAN+rVV10": {"on_each_member's_sign": {"agree": 2, "disagree": 0}, "on_each_pair's_order": {"agree": 1, "disagree": 0}, "mean_difference": -1.14, "mean_absolute_difference_as_percent_of_the_mean_size": 21.5, "mean_absolute_difference_in_changes_between_members_as_percent_of_their_mean_size": 16.2}}}, {"quantity": "the energy to take off H₂O(g), in eV", "methods_and_checks": ["r²SCAN+rVV10. Each value is one local removal from the lowest structure that a search found, with ligands from within 5 Å. What stays behind was only relaxed, so a value is an upper bound, and can jump by several eV between members with the atom that was within reach and how well its hole heals. All the methods share those structures, so their agreement doesn't make such a jump a trend in etching. None has been checked against a measurement. RPBE, rev-vdW-DF2 and HSE06 are single points on the r²SCAN+rVV10 structures and lattice, and of those only rev-vdW-DF2 has dispersion. The cell keeps the untreated lattice, so a modified layer can be strained. Energies have no zero-point, thermal or spin–orbit terms, and none is a barrier."], "members": [{"member": "F", "note": "Bonds cut: 1 Ga–O. It had 2 of its 2 ligands already.", "r²SCAN+rVV10": 1.07, "RPBE": 0.28, "rev-vdW-DF2": 0.86, "HSE06": 0.68}, {"member": "Cl", "note": "Bonds cut: 1 Ga–O and 1 O–H. It had 1 of its 2 ligands, and took 1 from other atoms.", "r²SCAN+rVV10": 0.68, "RPBE": -0.07, "rev-vdW-DF2": 0.49, "HSE06": 0.35}], "agreement": {"margin": 0.03, "all methods": {"on_each_member's_sign": {"agree": 1, "disagree": 1}, "on_each_pair's_order": {"agree": 1, "disagree": 0}}, "RPBE against r²SCAN+rVV10": {"on_each_member's_sign": {"agree": 1, "disagree": 1}, "on_each_pair's_order": {"agree": 1, "disagree": 0}, "mean_difference": -0.77, "mean_absolute_difference_as_percent_of_the_mean_size": 88.0, "mean_absolute_difference_in_changes_between_members_as_percent_of_their_mean_size": 10.3}, "rev-vdW-DF2 against r²SCAN+rVV10": {"on_each_member's_sign": {"agree": 2, "disagree": 0}, "on_each_pair's_order": {"agree": 1, "disagree": 0}, "mean_difference": -0.2, "mean_absolute_difference_as_percent_of_the_mean_size": 22.9, "mean_absolute_difference_in_changes_between_members_as_percent_of_their_mean_size": 5.1}, "HSE06 against r²SCAN+rVV10": {"on_each_member's_sign": {"agree": 2, "disagree": 0}, "on_each_pair's_order": {"agree": 1, "disagree": 0}, "mean_difference": -0.36, "mean_absolute_difference_as_percent_of_the_mean_size": 41.1, "mean_absolute_difference_in_changes_between_members_as_percent_of_their_mean_size": 15.4}}}]}